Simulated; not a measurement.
{"formula": "Ga2Te2Se", "space_group": "Cc", "property": "relaxed structure and formation energy", "method": {"name": "r²SCAN+rVV10", "program": "dft"}, "notes": ["A learned potential took the relaxation's first steps, and DFT finished it. No distortion of lower symmetry was looked for, except any that an order of spins or orbitals brings, so the crystal may be unstable against one.", "The values with spin–orbit coupling rest on a further run, with no atom moved. All the others leave it out.", "The hull is built from a list of measured and predicted phases of these elements, in the same method. Most of those were relaxed by a learned potential and then loosely by DFT, which in a few left the potential's cell as it was.", "A label such as Ga1 counts that element's sites, in the structure's order.", "The formation energy is relative to α-Ga, trigonal Te and trigonal Se.", "Without spin–orbit coupling, a narrow gap in r²SCAN+rVV10 of a compound of Sb, Te, Hg or Tl can be too wide as well as too narrow."], "structure": {"cell": {"a": 12.319, "b": 7.003, "c": 7.669, "beta": 119.77}, "sites": [["Ga", "4a", 0, 0.078, 0], ["Ga", "4a", 0.1539, 0.4163, 0.4777], ["Te", "4a", 0.2122, 0.0864, 0.6356], ["Te", "4a", 0.3609, 0.3778, 0.1048], ["Se", "4a", 0.0268, 0.4186, 0.1053]], "relaxed_in": "r²SCAN+rVV10", "before_relaxation": {"source": "a calculated one from the Open Quantum Materials Database", "space_group": "Cc", "cell": {"a": 12.486, "b": 7.088, "c": 7.769, "beta": 119.84}, "sites": [["Ga", "4a", 0, 0.0785, 0], ["Ga", "4a", 0.1547, 0.4165, 0.4818], ["Te", "4a", 0.2132, 0.0848, 0.6369], ["Te", "4a", 0.3606, 0.3743, 0.1034], ["Se", "4a", 0.0257, 0.4197, 0.1076]]}}, "values": {"formation_energy_eV_per_atom": -0.455, "energy_above_hull_meV_per_atom": 35, "cohesive_energy_eV_per_atom": 3.21, "band_gap_eV": 0.74, "gap_is_direct": true, "least_direct_gap_eV": 0.74, "density_g_per_cm3": 5.48, "volume_Å3_per_atom": 28.72, "magnetic_order": "none", "formation_energy_with_spin_orbit_eV_per_atom": -0.451, "band_gap_with_spin_orbit_eV": 0.66, "least_direct_gap_with_spin_orbit_eV": 0.66, "dimensions_of_bonding": 3, "is_polar": true, "nearest_neighbours_Å": {"Ga–Se": 2.48, "Ga–Te": 2.54}, "neighbours": {"Ga1": "1 Se at 2.49 Å and 3 Te (1 at 2.56, 1 at 2.63 and 1 at 2.66 Å) [GaSeTe₃ tetrahedron, angles 99 to 118°]", "Ga2": "2 Se at 2.48 and 2.50 Å and 2 Te at 2.54 and 2.66 Å [GaSe₂Te₂ tetrahedron, angles 106 to 115°]", "Te1": "2 Ga at 2.54 and 2.56 Å (103° apart)", "Te2": "3 Ga (1 at 2.63 and 2 at 2.66 Å)", "Se": "3 Ga (1 at 2.48, 1 at 2.49 and 1 at 2.50 Å)"}, "shortest_distances_of_other_pairs_Å": {"Ga–Ga": 3.97}, "lowest_mixture_of_other_formulas": [{"formula": "Ga2Te3", "space_group": "Cc", "share_of_atoms": 0.5, "formation_energy_eV_per_atom": -0.382, "structure_is_from": "the Materials Project"}, {"formula": "Ga2TeSe2", "space_group": "I4_1md", "share_of_atoms": 0.5, "formation_energy_eV_per_atom": -0.6, "structure_is_from": "the Materials Project"}], "energy_above_that_mixture_meV_per_atom": 35}, "measured": ["Measured on Ga2SeTe2 (defect zincblende with ordered vacancy planes, F-43m): band gap 1.22 eV (optical transmission and reflectance).", "Measured on Ga2SeTe2 (defect zincblende, vacancies without long-range order, F-43m): band gap 1.27 eV (optical transmission and reflectance)."], "notes_on_the_results": {"notes": ["Through its 3 Te and 1 Se, Ga1 shares corners with 7 Ga (Ga–Se/Te–Ga 98 to 109°). Through its 2 Te and 2 Se, Ga2 shares corners with 7 Ga (Ga–Se/Te–Ga 103 to 109°).", "Another structure of this formula, one from OQMD in space group Cc too but with its atoms arranged differently, lies 20 meV per atom below the crystal. That structure has a formation energy of −0.476 eV per atom and 29.5 Å³ per atom, and is listed with 10 atoms in its primitive cell. On its own mesh of k-points, that structure's gap is 1.4 eV in r²SCAN+rVV10.", "No moments survive from a start with parallel spins.", "The band gap is direct, at Γ."], "on_the_method": {"known_error": "On compounds with a large volume per atom in our tests, it missed measured formation enthalpies by 0.06 eV per atom and volumes by 1.7% on average. Its competing phases and elements may have used any of our builds. Put on one zero, their energies agreed within 0.13 meV per atom in nine of ten, but about one magnetic run in fifty ended in another state."}}, "run_times": {"relaxation_and_ground_state": ["The learned potential PET-MAD, first guess at the structure, which DFT may not use (10 atoms): 12 s on 4 vCPUs (AMD EPYC).", "r²SCAN+rVV10 single point, 2 runs (10 atoms): 11 s (48 k-points) and 23 s (36 k-points, spin-polarised) on 4 vCPUs (AMD EPYC).", "r²SCAN+rVV10 single point (10 atoms, 135 k-points): 8 s on 16 vCPUs (AMD EPYC).", "r²SCAN+rVV10 relaxation (10 atoms, 72 k-points, 6 steps): 16 s on 16 vCPUs (AMD EPYC).", "r²SCAN+rVV10 single point with band energies (10 atoms, 100 k-points, bands at 139 k-points): 20 s on 16 vCPUs (AMD EPYC).", "r²SCAN+rVV10 single point with band energies (10 atoms, 100 k-points, bands at 5 k-points): 20 s on 4 vCPUs (AMD EPYC).", "r²SCAN+rVV10+SOC single point with band energies (10 atoms, 48 k-points, bands at 11 k-points): 17 s on 16 vCPUs (AMD EPYC).", "Together these used 21 vCPU-minutes."]}}